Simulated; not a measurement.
{"formula": "MnSiN2", "space_group": "Pna2_1", "property": "effective masses", "method": {"name": "r²SCAN without spin–orbit coupling or phonons, as the bare bands' conductivity masses, averaged over each edge's carriers at 300 K", "program": "The DFT code and BoltzTraP2 26.3.1", "known_error": "We have no test on magnets or on bands as narrow as its electrons', whose masses depend strongly on the functional, and whose real carriers often hop as small polarons."}, "notes": ["A carrier's mass is the harmonic mean over directions.", "The distance to the next band is the least at one k-point, among the states within 0.1 eV of the edge.", "The moments are held in their order, which a real crystal may have lost at 300 K. Another order, even of nearly the same energy, can halve or double a heavy mass.", "Coordinates of k are in the reciprocal axes of the conventional cell.", "The remaining notes are on the crystal's structure and ground state.", "A real form can lie above another if it is made at high pressure or temperature. DFT can also misrank two forms, as r²SCAN puts rutile above anatase, and hcp Co above bcc.", "r²SCAN can choose the wrong magnetic order, or give one to a crystal that really has none."], "caution": "Some of these results are doubtful; see the notes after them.", "structure": {"cell": {"a": 5.234, "b": 6.446, "c": 5.074}, "sites": [["Mn", "4a", 0.077, 0.1252, 0], ["Si", "4a", 0.0692, 0.6249, 0.0028], ["N", "4a", 0.0511, 0.5926, 0.3441], ["N", "4a", 0.1112, 0.1579, 0.413]], "relaxed_in": "r²SCAN", "starting_structure": "a measured one from the Crystallography Open Database"}, "values": {"electron_mass_mₑ": 3.4, "electron_masses_by_direction_mₑ": {"along c": 2.8, "along b": 3.5, "along a": 4.1}, "electron_density_of_states_mass_mₑ": 5.5, "effective_density_of_conduction_states_at_300_K_per_cm3": 3.2e+20, "conduction_bottom_at": "near k = (0.36, 0, 0)", "distance_to_the_next_conduction_band_of_its_spin_eV": 0.02, "hole_mass_mₑ": 1.3, "hole_masses_by_direction_mₑ": {"along c": 0.56, "along b": 2.5, "along a": 8.4}, "hole_density_of_states_mass_mₑ": 2.5, "effective_density_of_valence_states_at_300_K_per_cm3": 1e+20, "valence_top_at": "zone-boundary point k = (0, 0.5, 0.5)", "distance_to_the_next_valence_band_of_its_spin_eV": 0.15}, "ground_state": {"method": "r²SCAN", "program": "dft", "energy_above_hull_meV_per_atom": 7, "magnetic_order": "antiferromagnetic"}, "notes_on_the_results": {"notes": ["HSE06 puts the conduction bottom at Γ, so the electrons' masses may differ from these.", "The remaining notes are on the crystal's structure and ground state.", "The crystal lies 7 meV per atom above another structure of this formula, one from our own calculations in space group I-42d.", "Without a U, the gap in r²SCAN of a compound with moments on an open d shell can be several times too narrow."]}, "run_times": {"this_property": ["r²SCAN single point with band energies, 6 runs (16 atoms, 200 k-points, spin-polarised): from 10 s (bands at 1 k-point) to 35 s (bands at 320 k-points) on 16 vCPUs (AMD EPYC), summing to 2.7 min.", "BoltzTraP2, band interpolation and Boltzmann transport (16 atoms, 16 bands, 613 irreducible k-points): 10 s on 4 vCPUs (AMD EPYC).", "Together these used 43 vCPU-minutes."]}}